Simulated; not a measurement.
{"formula": "C10H9ClN4OS", "space_group": "P-1", "property": "relaxed structure and formation energy", "method": {"name": "r²SCAN+rVV10", "program": "dft", "known_error": "On molecular and organic crystals with hydrogen in our tests, none with a Hubbard U, it put 14 formation energies 0.1 eV per atom below their measured enthalpies, and made volumes 5% too small, on average. Its competing phases and elements may have used any of our builds. Put on one zero, their energies agreed within 0.13 meV per atom in nine of ten, but about one magnetic run in fifty ended in another state."}, "notes": ["The hull is built from a list of measured and predicted phases of these elements, in the same method. Most of those were relaxed by a learned potential and then loosely by DFT, which in a few left the potential's cell as it was.", "The formation energy leaves out zero-point energy, which matters with so much hydrogen, and in our tests those of compounds rich in N–H bonds lay 0.06 to 0.19 eV per atom below their measured enthalpies.", "The cohesive energy is relative to free atoms, and not to free molecules.", "An organic compound can lie far above the hull and still keep, since its bonds change only over high barriers.", "The groups are judged by their atoms' distances, and leave out bonds to metals.", "A label such as C1 counts that element's sites, in the structure's order.", "The formation energy is relative to graphite, H₂ molecules, O₂ molecules, N₂ molecules, orthorhombic S₈ and Cl₂ molecules.", "Our list of phases has no other structure of this formula, so none was compared.", "In a crystal of molecules, the gap in r²SCAN+rVV10 was typically 35 to 45% narrower than by G₀W₀ in our tests."], "structure": {"cell": {"a": 6.751, "b": 7.017, "c": 11.895, "alpha": 83.33, "beta": 85.84, "gamma": 74.82}, "sites": [["C", "2i", 0.0138, 0.2019, 0.1065], ["C", "2i", 0.042, 0.3145, 0.7831], ["C", "2i", 0.0504, 0.8567, 0.1768], ["C", "2i", 0.0655, 0.2718, 0.5735], ["C", "2i", 0.0727, 0.9537, 0.8539], ["C", "2i", 0.1649, 0.2918, 0.6737], ["C", "2i", 0.2265, 0.1659, 0.0982], ["C", "2i", 0.2628, 0.8255, 0.168], ["C", "2i", 0.3522, 0.9792, 0.1289], ["C", "2i", 0.3962, 0.2508, 0.4721], ["H", "2i", 0.0295, 0.8036, 0.6021], ["H", "2i", 0.0814, 0.5493, 0.228], ["H", "2i", 0.0825, 0.6519, 0.9184], ["H", "2i", 0.1434, 0.3341, 0.8459], ["H", "2i", 0.2048, 0.1534, 0.3269], ["H", "2i", 0.2387, 0.9251, 0.8479], ["H", "2i", 0.3611, 0.68, 0.1928], ["H", "2i", 0.3867, 0.719, 0.4253], ["H", "2i", 0.5175, 0.9532, 0.1224], ["O", "2i", 0.1169, 0.7252, 0.4314], ["N", "2i", 0.1009, 0.2427, 0.3771], ["N", "2i", 0.1926, 0.2492, 0.4764], ["N", "2i", 0.3561, 0.2968, 0.6709], ["N", "2i", 0.4632, 0.2779, 0.5726], ["S", "2i", 0.453, 0.7778, 0.6449], ["Cl", "2i", 0.3388, 0.3589, 0.0495]], "relaxed_in": "r²SCAN+rVV10", "before_relaxation": {"source": "a measured one from the Crystallography Open Database", "space_group": "P-1", "cell": {"a": 6.772, "b": 7.188, "c": 12.315, "alpha": 83.16, "beta": 85.39, "gamma": 75.56}, "sites": [["C", "2i", 0.0075, 0.1934, 0.112], ["C", "2i", 0.0418, 0.311, 0.7771], ["C", "2i", 0.0484, 0.8581, 0.1809], ["C", "2i", 0.0652, 0.2687, 0.574], ["C", "2i", 0.0754, 0.9594, 0.8475], ["C", "2i", 0.1657, 0.2874, 0.6711], ["C", "2i", 0.2152, 0.1656, 0.1], ["C", "2i", 0.2577, 0.8344, 0.1676], ["C", "2i", 0.3417, 0.987, 0.1273], ["C", "2i", 0.3941, 0.2506, 0.474], ["H", "2i", 0.012, 0.807, 0.597], ["H", "2i", 0.0684, 0.5737, 0.2324], ["H", "2i", 0.0771, 0.6855, 0.907], ["H", "2i", 0.1277, 0.3303, 0.832], ["H", "2i", 0.196, 0.165, 0.342], ["H", "2i", 0.2165, 0.9401, 0.839], ["H", "2i", 0.3434, 0.7136, 0.1861], ["H", "2i", 0.408, 0.717, 0.4299], ["H", "2i", 0.4827, 0.9691, 0.1187], ["O", "2i", 0.1157, 0.7293, 0.4285], ["N", "2i", 0.0965, 0.2481, 0.3819], ["N", "2i", 0.1899, 0.25, 0.48], ["N", "2i", 0.3556, 0.2914, 0.668], ["N", "2i", 0.4619, 0.274, 0.5709], ["S", "2i", 0.458, 0.7736, 0.6393], ["Cl", "2i", 0.3238, 0.3565, 0.0493]]}}, "values": {"formation_energy_eV_per_atom": -0.064, "energy_above_hull_meV_per_atom": 299, "cohesive_energy_eV_per_atom": 4.85, "band_gap_eV": 2.92, "gap_is_direct": false, "least_direct_gap_eV": 2.93, "density_g_per_cm3": 1.65, "volume_Å3_per_atom": 10.38, "magnetic_order": "none", "covalent_groups_of_non_metals_per_formula_unit": {"C10H9ClN4OS": 1}, "dimensions_of_bonding": 0, "is_polar": false, "nearest_neighbours_Å": {"H–N": 1.02, "C–H": 1.08, "C–O": 1.23, "C–N": 1.3, "C–C": 1.39, "C–S": 1.66, "C–Cl": 1.74}, "neighbours": {"C1, C5, C8 and C9": "1 H at 1.08 Å and 2 C at 1.39 to 1.40 Å (C–C–C 119 to 121°)", "C2": "2 H at 1.09 Å (108° apart) and 2 C at 1.49 and 1.51 Å (C–C–C 114°)", "C3": "3 C (1 at 1.39, 1 at 1.40 and 1 at 1.51 Å)", "C4": "1 O at 1.23 Å, 1 N at 1.39 Å and 1 C at 1.45 Å", "C6": "1 N at 1.30 Å and 2 C at 1.45 and 1.49 Å", "C7": "2 C at 1.39 Å (121° apart) and 1 Cl at 1.74 Å", "C10": "2 N at 1.36 and 1.38 Å (114° apart) and 1 S at 1.66 Å", "H1": "1 N at 1.02 Å, facing 1 S at 2.90 Å (N–H···S 149°), with 1 O to the side at 2.17 Å (N–H···O 105°)", "H2, H3, H4, H6, H7 and H9": "1 C at 1.08 to 1.09 Å", "H5": "1 N at 1.02 Å, with 1 S to the side at 2.53 Å (N–H···S 105°)", "H8": "1 N at 1.02 Å, facing 1 O at 1.81 Å (N–H···O 175°)", "O": "1 C at 1.23 Å", "N1": "2 H at 1.02 Å (114° apart) and 1 N at 1.38 Å", "N2": "2 C at 1.38 and 1.39 Å and 1 N at 1.38 Å", "N3": "1 C at 1.30 Å and 1 N at 1.33 Å (C–N–N 118°)", "N4": "1 H at 1.02 Å, 1 N at 1.33 Å and 1 C at 1.36 Å (N–N–C 127°)", "S": "1 C at 1.66 Å", "Cl": "1 C at 1.74 Å"}, "lowest_mixture_of_other_formulas": [{"formula": "C", "share_of_atoms": 0.358}, {"formula": "NH4Cl", "space_group": "P-43m", "share_of_atoms": 0.231, "formation_energy_eV_per_atom": -0.706, "structure_is_from": "the Materials Project"}, {"formula": "NH4CH2O2N", "space_group": "Ibam", "share_of_atoms": 0.211, "formation_energy_eV_per_atom": -0.731, "structure_is_from": "the Materials Project"}, {"formula": "(NH4)2S5", "space_group": "P2_1/c", "share_of_atoms": 0.115, "formation_energy_eV_per_atom": -0.3, "structure_is_from": "the Materials Project"}, {"formula": "N2", "space_group": "P4_2/mnm", "share_of_atoms": 0.046, "formation_energy_eV_per_atom": -0.047, "structure_is_from": "the Materials Project"}, {"formula": "C3H6N6", "space_group": "P2_1/c", "share_of_atoms": 0.038, "formation_energy_eV_per_atom": -0.23}], "energy_above_that_mixture_meV_per_atom": 299}, "measured": ["Measured at 294 K: a = 6.772 Å, b = 7.188 Å, c = 12.315 Å, α = 83.16°, β = 85.39° and γ = 75.56° (Wen et al., Acta Crystallographica E, 2006; COD 2211179). The relaxed volume is 6.2% smaller. In the measured cell, the relaxed fractional coordinates put every atom but H within 0.11 Å of its measured place, and every H within 0.26 Å. A measured place of H is often rough, above all where it was found with X-rays, which hardly see H and put it too near the atom that it is bonded to."], "notes_on_the_results": {"notes": ["DFT reaches this structure both by itself and after a learned potential has taken the relaxation's first steps. No distortion of lower symmetry was looked for, except any that an order of spins or orbitals brings, so the crystal may be unstable against one.", "Its volume ends 6% smaller than in the measured structure from which it began. The calculation leaves out thermal and zero-point expansion.", "The strongest bonds, judged by their lengths, form separate C₁₀H₉ON₄SCl groups, and the shortest contact between those is H–O at 1.81 Å. Between atoms other than H it is O–N at 2.83 Å.", "No moments survive from a start with parallel spins.", "The band gap is indirect, from the zone-boundary point k = (0.5, 0.5, 0.5) to a point near k = (0.41, 0.53, −0.12). At their nearest, the two edges' k-points lie 0.22 Å⁻¹ apart. The least direct gap lies at the zone-boundary point k = (0.5, 0.5, 0.5). Here k is in the reciprocal axes of the conventional cell."]}, "run_times": {"relaxation_and_ground_state": ["The learned potential PET-MAD, first guess at the structure, which DFT may not use (52 atoms): 23 s on 4 vCPUs (Intel Xeon).", "r²SCAN+rVV10 single point, 2 runs (52 atoms, 18 k-points, spin-polarised): 13 to 15 s each on 16 vCPUs (AMD EPYC).", "r²SCAN+rVV10 relaxation, 5 runs (52 atoms): from 10 s (18 k-points, 2 steps) to 40 s (18 k-points, 15 steps) on 16 vCPUs (AMD EPYC), summing to 1.9 min.", "r²SCAN+rVV10 single point with band energies, 2 runs (52 atoms, 18 k-points): 20 s (bands at 61 k-points) and 25 s (bands at 104 k-points) on 16 vCPUs (AMD EPYC).", "Together these used 52 vCPU-minutes."]}}